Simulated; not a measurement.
{"formula": "NH4Zn(HPO4)(H2PO4)", "space_group": "P2_1/c", "property": "refractive index and optical absorption", "method": {"name": "r²SCAN+rVV10 by independent particles, moved to HSE06's gap, without excitons, local fields, phonons or spin–orbit coupling", "program": "dft", "known_error": "In our tests on 54 crystals with direct gaps over 1.2 eV, it missed the refractive index measured below the gap by 3% on average, while Abbe numbers were about a quarter too high, and absorption near the edge was often only half the measured."}, "notes": ["Local fields would lower the index and the absorption most for light polarised perpendicular to its chains.", "The onsets share the error of HSE06's gap. In our tests on 19 crystals other than halides to which it gave over 6 eV, HSE06 missed the measured gap, mostly an edge of absorption, by 0.65 eV on average, and was usually too narrow.", "The remaining notes are on the crystal's structure and ground state.", "The gap in r²SCAN+rVV10 is typically 20 to 30% too narrow, by our tests."], "structure": {"cell": {"a": 7.528, "b": 13.106, "c": 8.737, "beta": 121.97}, "sites": [["N", "4e", 0.1763, 0.2482, 0.0472], ["H", "4e", -0.0083, 0.1243, 0.2153], ["H", "4e", 0.0665, 0.1967, 0.9589], ["H", "4e", 0.1048, 0.1909, 0.5667], ["H", "4e", 0.2672, 0.2265, 0.4996], ["H", "4e", 0.2525, 0.5986, 0.6882], ["H", "4e", 0.2727, 0.2146, 0.1701], ["H", "4e", 0.4319, 0.6631, 0.042], ["Zn", "4e", 0.3571, 0.5019, 0.2424], ["P", "4e", 0.1077, 0.5344, 0.8334], ["P", "4e", 0.3924, 0.6704, 0.505], ["O", "4e", 0.0972, 0.0637, 0.684], ["O", "4e", 0.1246, 0.0816, 0.3095], ["O", "4e", 0.1133, 0.5943, 0.6811], ["O", "4e", 0.1621, 0.6951, 0.3931], ["O", "4e", 0.301, 0.563, 0.0157], ["O", "4e", 0.4484, 0.6126, 0.6806], ["O", "4e", 0.4816, 0.612, 0.4096], ["O", "4e", 0.5208, 0.7256, 0.0674]], "relaxed_in": "r²SCAN+rVV10", "starting_structure": "a measured one from the Crystallography Open Database"}, "values": {"refractive_index_at_long_wavelengths": 1.54, "electronic_permittivity": 2.38, "refractive_index_at_589_nm": 1.55, "refractive_index_at_589_nm_by_polarisation": {"at 3° from c": 1.54, "along b": 1.55, "nearly perpendicular to the bc plane": 1.57}, "birefringence_at_long_wavelengths": 0.036, "birefringence_at_589_nm": 0.037, "abbe_number": 83, "onset_of_direct_absorption_at_1_per_μm_eV": 7.33, "onset_above_band_gap_eV": 0.63, "onset_of_direct_absorption_at_10_per_μm_eV": 8.27, "direct_absorption_at_589_nm_per_μm": 0, "efficiency_of_an_ideal_solar_cell_0.5_μm_thick_by_direct_absorption_percent": 0.0}, "ground_state": {"method": "r²SCAN+rVV10", "program": "dft", "energy_above_hull_meV_per_atom": 3, "magnetic_order": "none"}, "notes_on_the_results": {"notes": ["Every transition is moved up by 1.41 eV, which makes the least direct gap 6.73 eV, as in HSE06. The band gap in HSE06 is 6.70 eV, and without phonons nothing is absorbed between the two.", "The transition across r²SCAN+rVV10's least direct gap, at Γ, is forbidden or nearly so: its Kane energy 2|p|²/m is under 0.01 eV. The first transition at that point whose mean Kane energy is 1 eV or more lies 1.29 eV higher.", "Direct absorption that is under 1 per μm, but can still matter in a thick piece, begins at the least direct gap of 6.73 eV.", "Some polarisation reaches 1 per μm at 7.26 eV, and at 7.38 eV all of them do, a spread of 0.12 eV. The first polarisation lies at 8° from a and the last at 54° from c, 76° apart.", "Up to 14 eV, the mean ε₂, smoothed by 0.1 eV, has a peak of 0.88 at 9.2 eV.", "The remaining notes are on the crystal's structure and ground state.", "Its volume ends 7% smaller and its cell's c ends 6% shorter than in the measured structure from which it began. The calculation leaves out thermal and zero-point expansion."]}, "run_times": {"this_property": ["HSE06 single point with band energies (76 atoms, 10 k-points, bands at 7 k-points): 44 s on 32 vCPUs (AMD EPYC).", "r²SCAN+rVV10 single point with independent-particle optics (76 atoms, 32 k-points, 344 bands, k·p interpolation between the k-points): 84 s on 16 vCPUs (AMD EPYC).", "r²SCAN+rVV10 single point with independent-particle optics (76 atoms, 32 k-points, 1 k-point for the optics, 122 empty bands): 42 s on 16 vCPUs (AMD EPYC).", "Together these used 57 vCPU-minutes."]}}